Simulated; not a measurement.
{"formula": "RbSn2VF8", "space_group": "P-1", "property": "orbital make-up of the electronic states", "method": {"name": "r²SCAN+U+rVV10 (U = 1 eV on V), with Löwdin's projections of the states", "program": "our DFT code", "known_error": "In our tests on eleven compounds of Cr to Ni, VASP's U, which acts on other orbitals than our DFT code's, gave the d states 1 to 9 points more of the valence edge, in one made the lowest empty state another band's, and moved the d states' centre up by up to 0.4 eV and the anion's p down by up to 0.6 in the five where those were compared, while another choice of orbitals often changes a share by 10 to 60% of itself."}, "notes": ["Our DFT code projects the states on free atoms' orbitals, made orthogonal by Löwdin's method, and our own script averages over energy, so counts and shares are approximate.", "A shell's centre is the mean energy of the middle 80% of its filled states, over all its element's atoms, and its marks are the means around their 10% and 90% points. Its count includes its share of the bonds, so a formally empty shell has one too.", "What a shell has below the lowest energy that is counted, as in the 2s bands of N, O and F, is left out, so its count can be short.", "Energies are from the valence-band top, and states are counted down to −12 eV, or −17 for Rb 4p and Sn 5s. A shell may have gaps between its marks, so its centre is a mean and needn't be a level. Weight in a distant band can pull a mark far out, and the centre too.", "The U lowers the filled states of the shell that it acts on and raises the empty ones, so these figures depend on its size.", "The shares of the highest filled and the lowest empty state are means over any states that are degenerate with them. Those within 0.3 eV can differ, since a flatter band nearby can outweigh that state.", "The rest of the states lies in shells that aren't named, such as most elements' outer s, or in no orbital, as between the atoms. Most metals' empty p shells aren't projected on, so their neighbours' counts and shares take in part of that weight.", "These states are calculated without spin–orbit coupling, which would split Rb 4p and Sn 5p.", "The remaining notes are on the crystal's structure and ground state.", "In our tests on five chlorides and bromides, the gap in r²SCAN with a U was up to 1.5 eV too narrow. We have tested no fluoride, whose gap may be several eV too narrow.", "r²SCAN+U+rVV10 can choose the wrong magnetic order, or give one to a crystal that really has none."], "caution": "The crystal's structure or ground state is in some doubt; see the notes after the results.", "values": {"filled_shells": {"Rb 4p": {"electrons_per_atom": 6.0, "centre_eV": -9.82, "lower_mark_eV": -9.9, "upper_mark_eV": -9.5}, "Sn 5s": {"electrons_per_atom": 1.7, "centre_eV": -3.91, "lower_mark_eV": -8.0, "upper_mark_eV": -0.8}, "Sn 5p": {"electrons_per_atom": 0.9, "centre_eV": -4.21, "lower_mark_eV": -6.4, "upper_mark_eV": -0.9}, "V 3d": {"electrons_per_atom": 2.9, "centre_eV": -2.37, "lower_mark_eV": -6.2, "upper_mark_eV": -0.1}, "F 2p": {"electrons_per_atom": 5.6, "centre_eV": -4.79, "lower_mark_eV": -6.5, "upper_mark_eV": -3.6}}, "shares_within_0.3_eV_of_the_valence_band_top_percent": {"V 3d": 76, "F 2p": 17, "Sn 5p": 3, "Sn 5s": 3, "the rest": 1}, "shares_within_0.3_eV_of_the_conduction_band_bottom_percent": {"V 3d": 86, "F 2p": 11, "Sn 5p": 1, "the rest": 1}, "shares_of_the_highest_filled_state_percent": {"V 3d": 56, "F 2p": 22, "Sn 5s": 14, "Sn 5p": 8, "the rest": 1}, "shares_of_the_lowest_empty_state_percent": {"V 3d": 87, "F 2p": 10, "Sn 5p": 2, "the rest": 2}, "other_spins_edge_below_the_valence_band_top_eV": 0.54, "other_spins_edge_above_the_conduction_band_bottom_eV": 1.22, "top_and_bottom_have_opposite_spins": false}, "structure": {"cell": {"a": 4.946, "b": 6.323, "c": 7.343, "alpha": 108.37, "beta": 116.89, "gamma": 83.24}, "sites": [["Rb", "1a", 0, 0, 0], ["Sn", "2i", 0.5194, 0.5506, 0.2558], ["V", "1b", 0, 0, 0.5], ["F", "2i", 0.0527, 0.2495, 0.4243], ["F", "2i", 0.3621, 0.1409, 0.772], ["F", "2i", 0.2425, 0.8299, 0.3665], ["F", "2i", 0.2092, 0.5581, -0.0674]], "relaxed_in": "r²SCAN+U+rVV10 (U = 1 eV on V)", "starting_structure": "a calculated one from the Alexandria database"}, "ground_state": {"method": "r²SCAN+U+rVV10", "program": "our DFT code", "energy_above_hull_meV_per_atom": 21, "magnetic_order": "ferromagnetic", "kind_of_order_is_decided_in_this_method": false}, "notes_on_the_results": {"notes": ["The highest energy at which Rb 4p holds most of the states is −9.73 eV, and the next band begins 1.55 eV above that.", "The remaining notes are on the crystal's structure and ground state.", "The crystal's relaxation moved far from the starting structure.", "The crystal's strongest bonds, judged by their lengths, formed layers before its relaxation, and now form a three-dimensional network.", "The magnetic order is undecided, since the lowest states are too close to rank with confidence.", "The gap depends on the order: in r²SCAN+U+rVV10 and on the same k-points, another state, with opposed spins and no net moment, has a gap that is 0.06 eV wider.", "The electrons with a U may settle in several states, and this is the lowest that a search found in this cell."]}, "run_times": {"this_property": ["Our DFT code, r²SCAN+U+rVV10 single point with density of states (12 atoms, 120 k-points, 1,080-point k-mesh for the density of states, spin-polarised): 88 s on 16 vCPUs (AMD EPYC)."]}}